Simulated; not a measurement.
{"material": "amorphous As₈Ge₈Sb₅Se₇₉", "family": "infrared chalcogenide glasses", "design": {"base": "Se", "second": "Ge", "second_percent": 8, "third": "As", "third_percent": 8, "fourth": "Sb", "fourth_percent": 5}, "nominal_atomic_percent": {"As": 8.0, "Ge": 8.0, "Sb": 5.0, "Se": 79.0}, "method": "One cell of this glass, which learned potentials quenched from the melt and DFT then relaxed. One cell's values scatter about the glass's. The melts were cooled under a load, which was chosen to bring six trial glasses near their measured densities. So fast a quench leaves more disorder than a real glass has, and the composition may really crystallise or unmix. VASP then calculated the cells in r²SCAN+rVV10 at one k-point, without spin. A cell counts as relaxed if no force is over 0.15 eV/Å. A learned potential proposes how the ions follow a strain or a field, and directions in which it slides are pinned. That can leave one cell's modulus a fifth too high. The moduli are Voigt's averages, an upper bound. Neighbours are counted within 0.4 Å of the sum of their covalent radii but not across four-membered rings, and their means are over the atoms. The mean bond length averages each kind of bond's median. The formation energy is from the elements' crystals and molecules, whose runs had their own cutoff and k-meshes, with no correction. The electrons' responses are plain r²SCAN's. The spectrum is of independent electrons on a finer mesh, with the empty bands raised by HSE06's shift. Tauc's line is fitted where α is 100,000 to 400,000 per cm. The index is at 1550 nm, from that spectrum alone. The index leaves out the defects' absorption, below the Tauc gap or under 0.25 eV in r²SCAN. A nearly gapless cell's index can be a fifth from the others'.", "check_against_measurements": {"summary": "Against measurements on chalcogenide films and glasses, this method's mean error, and its root-mean-square error in a change, were: density 3% low and 4% (32 cases, and 1 with no value); Young's modulus 14% low and 20% (32 cases); index 7% high and 11% (18 cases); dielectric constant κ 4% high and 24% (8 cases, and 2 with no value); Tauc gap 22% low and 29% (27 cases). Over amorphous materials of all sorts, they were 1% high and 2% for 50 bond lengths, and 1% high and 13% for 53 coordination numbers. Between like materials the Tauc gap did no better than predicting no change. There were too few cases to judge dielectric constant κ. No formation energy or thermal conductivity was compared.", "properties": {"density": {"bar": "met", "least_change_taken_as_resolved": "10%"}, "Young's modulus": {"bar": "missed, with an error in a change of 20%, against a bar of 13% and 44% for predicting no change", "least_change_taken_as_resolved": "22%"}, "refractive index": {"bar": "missed, with an error in a change of 11%, against a bar of 3.5% and 22% for predicting no change", "least_change_taken_as_resolved": "13%"}, "mean bond length": {"bar": "missed, with an error in a change of 2.7% among films, against a bar of 2% and 22% for predicting no change", "least_change_taken_as_resolved": "4%"}, "mean coordination number": {"bar": "missed, with an error in a change of 13% (15% among films), against a bar of 10% and 69% for predicting no change", "least_change_taken_as_resolved": "17%"}}, "failed": {"Tauc gap, between like materials": "an error in a change of 29%, against a bar of 9% and 24% for predicting no change"}}, "atoms_in_the_cell": {"As": 7, "Ge": 8, "Sb": 5, "Se": 77}, "density_g_per_cm3": 4.404, "youngs_modulus_gpa": 15.794, "mean_coordination": 2.289, "mean_bond_length_angstrom": 2.413, "formation_energy_ev_per_atom": -0.04, "static_dielectric_constant": 9.336, "refractive_index": 2.74, "tauc_gap_ev": 1.469, "bulk_modulus_gpa": 13.065, "shear_modulus_gpa": 6.082, "electronic_dielectric_constant": 7.263, "hse06_gap_between_levels_at_gamma_ev": 1.457, "failures": [], "structure_from_the_learned_potential": {"cubic_cell_side_angstrom": 14.283, "positions_angstrom": {"As": [[1.074, 4.852, 5.173], [10.805, 1.923, 7.429], [7.364, 9.717, 2.05], [5.177, 13.366, 0.907], [13.361, 8.66, 8.832], [10.72, 13.638, 11.546], [5.638, 6.113, 1.723]], "Ge": [[2.038, 9.56, 6.721], [11.798, 5.789, 0.186], [4.905, 12.966, 6.978], [4.266, 10.171, 1.591], [11.328, 6.814, 11.158], [2.685, 3.55, 11.191], [2.26, 9.911, 12.948], [6.862, 14.029, 4.13]], "Sb": [[1.47, 13.145, 11.501], [9.381, 7.349, 7.383], [1.697, 5.566, 13.93], [3.899, 10.066, 9.513], [4.504, 7.111, 12.023]], "Se": [[4.9, 1.084, 4.058], [13.57, 12.789, 10.041], [4.329, 9.214, 7.001], [7.874, 5.479, 11.217], [9.804, 3.984, 7.939], [3.892, 11.446, 12.392], [0.595, 4.344, 11.942], [9.842, 1.568, 11.97], [4.797, 1.301, 1.679], [8.777, 1.02, 4.783], [5.329, 12.242, 9.17], [4.997, 5.835, 5.226], [2.76, 12.723, 5.91], [8.371, 2.924, 3.445], [4.924, 1.081, 7.01], [6.956, 1.169, 8.202], [9.045, 11.596, 8.792], [0.253, 7.912, 4.034], [6.988, 6.256, 7.934], [12.73, 2.505, 5.983], [2.358, 8.984, 0.86], [8.099, 7.61, 0.999], [7.32, 13.327, 12.549], [11.882, 12.061, 3.981], [0.931, 3.877, 8.33], [7.925, 1.12, 13.337], [1.413, 9.865, 4.427], [2.447, 3.403, 0.888], [10.77, 12.322, 1.914], [12.272, 11.474, 7.053], [5.415, 9.039, 3.331], [3.561, 12.308, 2.311], [6.698, 12.206, 5.633], [10.0, 9.139, 4.237], [13.958, 6.414, 0.971], [0.712, 0.358, 13.541], [9.666, 2.701, 1.513], [6.048, 10.249, 0.03], [8.114, 8.657, 5.548], [12.319, 1.964, 9.33], [4.179, 5.181, 10.293], [12.387, 8.494, 12.449], [13.537, 13.715, 3.867], [6.326, 2.239, 10.134], [5.873, 8.622, 10.407], [1.107, 7.735, 7.929], [9.157, 13.751, 9.714], [1.762, 2.684, 4.355], [3.716, 1.95, 12.709], [1.527, 11.756, 7.653], [2.713, 4.755, 6.924], [0.689, 2.624, 2.292], [12.772, 14.115, 13.924], [9.017, 7.509, 11.073], [7.795, 6.116, 2.771], [5.982, 4.378, 0.013], [9.381, 12.291, 13.054], [11.556, 4.087, 1.854], [6.71, 4.575, 6.354], [11.489, 4.764, 12.348], [12.345, 1.457, 3.935], [8.149, 4.628, 13.422], [13.577, 0.177, 8.423], [10.409, 5.55, 5.821], [0.242, 11.038, 12.43], [10.794, 7.005, 3.712], [12.501, 11.852, 0.41], [10.024, 12.005, 6.712], [7.316, 13.093, 2.018], [2.1, 8.043, 11.503], [4.747, 0.639, 11.026], [10.874, 8.021, 14.224], [2.073, 6.403, 3.601], [12.452, 6.44, 9.11], [2.146, 2.165, 9.341], [4.584, 4.554, 3.319], [12.258, 9.132, 6.725]]}}, "structure_relaxed_by_dft": {"cubic_cell_side_angstrom": 14.324, "positions_angstrom": {"As": [[1.114, 5.091, 5.238], [10.918, 1.968, 7.235], [7.552, 9.721, 2.052], [5.076, 13.469, 1.096], [13.318, 8.763, 8.8], [10.603, 12.42, 11.827], [5.587, 5.964, 1.46]], "Ge": [[1.931, 9.797, 6.744], [11.872, 5.918, 0.08], [4.919, 13.228, 7.193], [4.157, 10.2, 1.616], [11.336, 6.846, 11.09], [2.782, 3.556, 11.202], [2.231, 9.847, 12.954], [6.831, 14.138, 4.266]], "Sb": [[1.469, 13.432, 11.578], [9.323, 7.439, 7.315], [1.792, 5.637, 13.931], [3.943, 10.049, 9.408], [4.805, 7.051, 11.951]], "Se": [[4.885, 1.183, 4.292], [13.369, 13.626, 10.584], [4.259, 9.428, 6.877], [7.908, 5.475, 11.162], [9.695, 4.024, 7.583], [4.012, 11.399, 12.64], [0.691, 4.368, 11.965], [10.279, 0.542, 12.143], [4.572, 1.305, 1.924], [8.822, 1.066, 4.787], [5.275, 12.326, 9.334], [5.046, 5.899, 5.124], [2.677, 13.168, 6.277], [8.41, 2.965, 3.437], [5.305, 1.278, 7.272], [7.329, 1.102, 8.505], [8.921, 11.061, 8.728], [0.221, 8.145, 3.967], [6.968, 6.246, 7.927], [12.728, 2.548, 5.714], [2.14, 9.134, 0.917], [8.272, 7.687, 1.002], [7.251, 13.119, 12.788], [11.849, 12.054, 4.018], [1.028, 3.947, 8.303], [8.451, 0.57, 13.639], [1.34, 10.122, 4.446], [2.507, 3.473, 0.872], [10.874, 12.061, 1.844], [12.168, 11.687, 7.221], [5.534, 8.975, 3.147], [3.539, 12.293, 2.509], [6.558, 12.291, 5.723], [9.292, 9.503, 4.108], [14.046, 6.546, 0.827], [1.002, 14.307, 14.002], [9.771, 2.807, 1.511], [5.576, 10.258, 14.006], [7.683, 8.605, 5.673], [12.383, 2.393, 9.093], [4.265, 5.162, 10.232], [12.41, 8.616, 12.267], [13.533, 13.669, 3.875], [6.812, 2.137, 10.497], [5.989, 8.7, 10.299], [1.106, 7.924, 7.97], [9.248, 13.058, 9.981], [1.764, 2.918, 4.366], [3.789, 1.97, 12.757], [1.514, 11.905, 7.889], [2.819, 4.85, 6.922], [0.747, 2.691, 2.289], [13.046, 13.891, 14.039], [9.033, 7.535, 11.091], [7.673, 6.094, 2.615], [6.07, 4.123, 14.209], [8.9, 11.501, 13.285], [11.618, 4.279, 1.827], [6.708, 4.595, 6.314], [11.532, 4.811, 12.328], [12.376, 1.387, 3.715], [8.22, 4.556, 13.357], [13.578, 0.416, 8.547], [10.222, 5.577, 5.754], [0.431, 11.043, 11.981], [10.629, 7.745, 3.613], [12.627, 11.613, 0.378], [9.88, 11.907, 6.777], [7.252, 13.22, 2.138], [2.353, 7.955, 11.532], [4.973, 0.705, 11.159], [11.086, 8.225, 14.186], [2.056, 6.626, 3.614], [12.419, 6.511, 8.998], [2.231, 2.219, 9.314], [4.474, 4.649, 3.223], [12.495, 9.431, 6.639]]}}, "run_times": ["melt and quench on a learned NEP in LAMMPS, and an anneal on PET-MAD-S 1.6, 6 runs (97 to 103 atoms): 1,270 to 1,398 s each on 4 vCPUs (AMD EPYC).", "r²SCAN+rVV10 relaxation in VASP, 6 runs (97 to 103 atoms): 1,250 to 2,064 s each on 16 vCPUs (AMD EPYC, Intel Xeon).", "r²SCAN response to a field in VASP, 4 runs (97 to 103 atoms): 1,626 to 3,257 s each on 16 vCPUs (AMD EPYC, Intel Xeon).", "r²SCAN+rVV10 force constants in VASP, 4 runs (97 to 103 atoms): 561 to 922 s each on 16 vCPUs (AMD EPYC, Intel Xeon).", "r²SCAN+rVV10 elastic constants in VASP, 6 runs (97 to 103 atoms): 805 to 1,512 s each on 16 vCPUs (AMD EPYC).", "HSE06 levels in VASP, 4 runs (97 to 103 atoms): 175 to 288 s each on 16 vCPUs (AMD EPYC, Intel Xeon).", "r²SCAN optical spectrum in VASP, 4 runs (97 to 103 atoms): 428 to 1,453 s each on 16 vCPUs (AMD EPYC, Intel Xeon)."]}